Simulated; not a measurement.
{"formula": "BaZnOS", "space_group": "Cmcm", "property": "relaxed structure and ground state", "method": {"name": "PBE", "program": "VASP 6.6.1", "in_general": "The crystal is relaxed with density functional theory in VASP, a plane-wave PAW code, using PBE, a GGA functional, with spin. DFT starts from a learned potential's guess (PET-MAD or PET-OMat) where that lies near the starting structure, and from the starting structure too where the guess goes far. A few collinear magnetic orders are tried wherever a moment survives, and the relaxation keeps the starting symmetry unless such an order lowers it. All this is at 0 K, for perfectly ordered crystals, without zero-point energy, spin–orbit coupling, a Hubbard U or long-range dispersion forces. VASP gives the energies, forces and stresses, and our own optimiser moves the atoms and the cell, with the stress corrected for the finite cutoff."}, "structure": {"cell": {"a": 3.975, "b": 13.029, "c": 6.168}, "sites": [["Ba", "4c", 0, 0.3927, 0.25], ["Zn", "4c", 0, 0.0983, 0.25], ["O", "4a", 0, 0, 0], ["S", "4c", 0, 0.6932, 0.25]], "relaxed_in": "PBE", "starting_structure": "a measured one from the Crystallography Open Database", "before_relaxation": {"space_group": "Cmcm", "cell": {"a": 3.962, "b": 12.854, "c": 6.117}, "sites": [["Ba", "4c", 0, 0.3921, 0.25], ["Zn", "4c", 0, 0.0978, 0.25], ["O", "4a", 0, 0, 0], ["S", "4c", 0, 0.6939, 0.25]]}}, "values": {"volume_Å3_per_atom": 19.96, "density_g_per_cm3": 5.21, "formation_energy_eV_per_atom": -1.799, "band_gap_eV": 2.28, "least_direct_gap_eV": 2.28, "magnetic_order": "none"}, "measured": ["Measured at 240 K: a = 3.962 Å, b = 12.854 Å and c = 6.117 Å (Broadley et al., Inorganic Chemistry, 2005; COD 4310117). The relaxed volume is 2.5% larger. In the measured cell, the relaxed fractional coordinates put every atom within 0.01 Å of its measured place."], "notes_on_the_results": {"notes": ["Relaxed BaZnOS: space group Cmcm, 8 atoms in the primitive cell, 19.96 Å³ per atom, 5.21 g/cm³", "Neighbours: Ba has 4 O at 2.88 Å and 4 S (2 at 3.27 and 2 at 3.28 Å) [1 more S at 3.91 Å]. Zn has 2 O at 2.00 Å (101° apart) and 2 S at 2.34 Å [ZnO₂S₂ tetrahedron, angles 101 to 116°]. O has 2 Zn at 2.00 Å (180° apart) and 4 Ba at 2.88 Å. S has 2 Zn at 2.34 Å (116° apart) and 4 Ba (2 at 3.27 and 2 at 3.28 Å). The shortest Ba–Zn distance is 3.34 Å, Ba–Ba 3.97 Å and Zn–Zn 3.97 Å.", "Formation energy: −1.799 eV per atom, from bcc Ba (space group Im-3m), hcp Zn (space group P6_3/mmc), O₂ molecules and orthorhombic S₈ (space group Fddd).", "Magnetism: no moments survive from a start with parallel spins.", "Band gap (PBE): 2.28 eV, direct, at Γ."]}, "run_times": {"this_calculation": ["VASP, PBE single point, 2 runs (8 atoms): 25 s (45 k-points, spin-polarised, light settings) and 36 s (144 k-points) on 16 vCPUs (AMD EPYC).", "The learned potential PET-OMat, finite-difference Hessian to precondition DFT's relaxation (8 atoms): 9 s on 4 vCPUs (AMD EPYC).", "VASP, PBE relaxation (8 atoms, 45 k-points, 3 steps): 44 s on 16 vCPUs (AMD EPYC).", "VASP, PBE single point with band energies (8 atoms, 72 k-points, bands at 87 k-points): 46 s on 16 vCPUs (AMD EPYC).", "Together these used 41 vCPU-minutes."]}}